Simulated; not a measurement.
{"formula": "Hf2NiPdCu2Ga2", "space_group": "P-4m2", "property": "relaxed structure and formation energy", "method": {"name": "r²SCAN", "program": "dft", "known_error": "On alloys and other crystals with few anions or none in our tests, it missed measured formation enthalpies by 0.05 eV per atom and volumes by 1.5% on average. Its competing phases and elements may have used any of our builds. Put on one zero, their energies agreed within 0.13 meV per atom in nine of ten, but about one magnetic run in fifty ended in another state."}, "notes": ["A learned potential took the relaxation's first steps, and DFT finished it. No distortion of lower symmetry was looked for, except any that an order of spins or orbitals brings, so the crystal may be unstable against one.", "The values with spin–orbit coupling rest on a further run, with no atom moved. All the others leave it out.", "The hull is built from a list of measured and predicted phases of these elements, in the same method. Most of those were relaxed by a learned potential and then loosely by DFT, which in a few left the potential's cell as it was.", "In our tests the cohesive energies of 22 transition metals missed by 0.4 eV per atom on average, and a compound carries its elements' errors in proportion.", "The states at the Fermi level are averaged over about 0.1 eV.", "A label such as Cu1 counts that element's sites, in the structure's order.", "Our list of phases has no other structure of this formula, so none was compared."], "values": {"formation_energy_eV_per_atom": -0.475, "energy_above_hull_meV_per_atom": 69, "cohesive_energy_eV_per_atom": 4.84, "band_gap_eV": 0.0, "states_at_fermi_level_per_eV_per_atom": 0.33, "unenhanced_sommerfeld_coefficient_mJ_per_K2_per_mol_of_atoms": 0.78, "density_g_per_cm3": 11.12, "volume_Å3_per_atom": 14.72, "magnetic_order": "none", "formation_energy_with_spin_orbit_eV_per_atom": -0.474, "band_gap_with_spin_orbit_eV": 0.0, "states_at_fermi_level_with_spin_orbit_per_eV_per_atom": 0.33, "dimensions_of_bonding": 3, "is_polar": false, "nearest_neighbours_Å": {"Hf–Cu": 2.63, "Hf–Ni": 2.63, "Cu–Ga": 2.64, "Ni–Ga": 2.64, "Pd–Ga": 2.71}, "neighbours": {"Hf": "2 Ni at 2.63 Å, 4 Cu (2 at 2.63 and 2 at 2.72 Å), 2 Pd at 2.72 Å and 5 Ga (1 at 3.02 and 4 at 3.06 Å)", "Ni": "4 Hf at 2.63 Å, 4 Ga at 2.64 Å and 6 Cu (4 at 3.06 and 2 at 3.16 Å)", "Pd": "4 Ga at 2.71 Å, 4 Hf at 2.72 Å and 6 Cu (4 at 3.06 and 2 at 3.16 Å)", "Cu1": "4 Hf at 2.63 Å, 4 Ga at 2.64 Å, 4 Ni at 3.06 Å and 2 Pd at 3.16 Å", "Cu2": "4 Ga at 2.71 Å, 4 Hf at 2.72 Å, 4 Pd at 3.06 Å and 2 Ni at 3.16 Å", "Ga": "2 Ni at 2.64 Å, 4 Cu (2 at 2.64 and 2 at 2.71 Å), 2 Pd at 2.71 Å and 5 Hf (1 at 3.02 and 4 at 3.06 Å)"}, "lowest_mixture_of_other_formulas": [{"formula": "HfNiGa", "space_group": "P-62m", "share_of_atoms": 0.338, "formation_energy_eV_per_atom": -0.672, "structure_is_from": "the Materials Project"}, {"formula": "HfPdCu4", "space_group": "F-43m", "share_of_atoms": 0.3, "formation_energy_eV_per_atom": -0.333, "structure_is_from": "OQMD"}, {"formula": "HfCuGa", "space_group": "P6_3mc", "share_of_atoms": 0.15, "formation_energy_eV_per_atom": -0.467, "structure_is_from": "Alexandria"}, {"formula": "Hf3NiPd2Ga3", "space_group": "P-6", "share_of_atoms": 0.113, "formation_energy_eV_per_atom": -0.724, "structure_is_by_analogy": true}, {"formula": "PdGa", "space_group": "P2_13", "share_of_atoms": 0.1, "formation_energy_eV_per_atom": -0.656, "structure_is_from": "the Materials Project"}], "energy_above_that_mixture_meV_per_atom": 69}, "structure": {"cell": {"a": 4.321, "c": 6.31}, "sites": [["Hf", "2g", 0, 0.5, 0.2382], ["Ni", "1a", 0, 0, 0], ["Pd", "1c", 0.5, 0.5, 0.5], ["Cu", "1b", 0.5, 0.5, 0], ["Cu", "1d", 0, 0, 0.5], ["Ga", "2g", 0, 0.5, 0.7604]], "relaxed_in": "r²SCAN", "before_relaxation": {"source": "a calculated one from the Open Quantum Materials Database", "space_group": "P-4m2", "cell": {"a": 4.38, "c": 6.287}, "sites": [["Hf", "2g", 0, 0.5, 0.238], ["Ni", "1a", 0, 0, 0], ["Pd", "1c", 0.5, 0.5, 0.5], ["Cu", "1b", 0.5, 0.5, 0], ["Cu", "1d", 0, 0, 0.5], ["Ga", "2g", 0, 0.5, 0.7586]]}}, "notes_on_the_results": {"notes": ["The formation energy is relative to hcp Hf, ferromagnetic fcc Ni, fcc Pd (ferromagnetic in r²SCAN, unlike the real metal; the moments lower that metal by about 10 meV per Pd atom), fcc Cu and α-Ga.", "No lower state came from starting with parallel or opposed spins."]}, "run_times": {"relaxation_and_ground_state": ["The learned potential PET-OMat, first guess at the structure, which DFT may not use (8 atoms): 10 s on 4 vCPUs (AMD EPYC).", "r²SCAN single point, 9 runs: from 12 s (8 atoms, 256 k-points, light settings) to 47 s (16 atoms, 128 k-points, spin-polarised, light settings) on 4 vCPUs (AMD EPYC), summing to 4.0 min.", "r²SCAN single point (16 atoms, 128 k-points, spin-polarised, light settings): 19 s on 16 vCPUs (AMD EPYC).", "r²SCAN relaxation (8 atoms, 288 k-points, 5 steps): 28 s on 4 vCPUs (AMD EPYC).", "r²SCAN relaxation (8 atoms, 720 k-points, 5 steps): 19 s on 16 vCPUs (AMD EPYC).", "r²SCAN single point with band energies (8 atoms, 392 k-points, bands at 186 k-points): 39 s on 4 vCPUs (AMD EPYC).", "r²SCAN single point with density of states (8 atoms, 245 k-points, 1,960-point k-mesh for the density of states): 38 s on 4 vCPUs (AMD EPYC).", "r²SCAN+SOC single point with density of states (8 atoms, 245 k-points, 1,960-point k-mesh for the density of states): 33 s on 16 vCPUs (AMD EPYC).", "Together these used 43 vCPU-minutes."]}}